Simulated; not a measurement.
{"material": "amorphous SiO₂/largely crystalline HfO₂ with an oxide layer of 50% Mg and 50% Sc", "family": "dipole layers between amorphous silica and largely crystalline hafnia", "design": {"dopant": "Sc", "codopant": "Mg", "share": 50}, "added_cations_1e14_per_cm2": {"Mg": 3.63, "Sc": 3.63}, "method": "Learned potentials made this structure. NEP89 quenched the two films, and PET-MAD relaxed them, and then, with every mass set to 25 u, melted the middle of the stack at 5000 K, held it at 3200 K for 4.5 ps, cooled it to 1400 K in 9 ps and then to 100 K, and relaxed it. r²SCAN at 500 eV (PAW, Γ point, dipole correction) then relaxed it for up to 12 steps, towards 0.12 eV/Å. Atoms tagged 0 stayed where the potentials put them, and those tagged 2 moved as one body. The undoped stacks' and crystalline oxides' values were calculated beforehand in the DFT code, with the same PAW files. A threshold shift is the vacuum step of a blank, which is the same stack with a layer of HfO₂, less this stack's.", "check_against_measurements": "This method missed its check: for six elements, differences between mean shifts were 0.32 V off, where 0.25 was allowed and predicting no change gives 0.44. That supports a large change's direction, and not its size. The other quantities are unchecked. Measured with Sc alone, in other stacks: −0.05 V for a whole film of its oxide, with fixed charge taken out (Adachi et al., ECS Transactions 11(4), 157, 2007).", "limits": "There is no silicon channel, gate metal or fixed charge, and the layer was put at the interface by hand. The potentials have no explicit long-range electrostatics. PET-MAD's energies favour large dipoles more than r²SCAN's do, so it probably exaggerates differences between layers. The slab's free faces can set its gap. The melt's height is fixed by an assumed volume for each oxide, which the added thickness mostly repeats.", "note": "This is one small glass. Its step scatters from glass to glass by 0.6 to 1.2 V, depending on the layer, so only the mean of many is a prediction. A state's shares are as the DFT code divides it among the atoms, and another division would give other shares.", "zero_of_the_shifts": "The blank only adds HfO₂ to HfO₂, which should shift nothing, yet its vacuum step lies 0.26 ± 0.05 V from that of the stack with no layer, for an unknown cause. So the zero of these shifts is unsure by about that much, and those from the blank were mostly more negative than the measured ones.", "threshold_shift_of_all_cells_V": {"mean": -0.277, "standard_error": 0.072, "cells": 128, "mean_from_the_stack_with_no_layer": -0.012}, "r2SCAN": {"vacuum_step_hafnia_less_silica_eV": -0.942, "slab_gap_eV": 3.753, "highest_filled_state_shares": {"O": 0.95, "Si": 0.0, "Hf": 0.04, "Mg": 0.0, "Sc": 0.0}, "lowest_empty_state_shares": {"O": 0.46, "Si": 0.0, "Hf": 0.53, "Mg": 0.01, "Sc": 0.0}, "threshold_shift_V": -0.397, "largest_force_left_eV_per_angstrom": 0.091, "dopants": {"Mg": {"effective_coordination_number": 4.07, "oxygen_bond_angstrom": 2.045, "share_of_its_oxygens_on_Si": 0.5, "share_of_its_oxygens_on_Hf": 0.75}, "Sc": {"effective_coordination_number": 4.93, "oxygen_bond_angstrom": 2.088, "share_of_its_oxygens_on_Si": 0.3, "share_of_its_oxygens_on_Hf": 0.8}}, "Si_O_Si_bridges": 41, "oxygens_on_one_Si": 14, "O_O_bonds": 0}, "structure_from_the_learned_potentials": {"cell_angstrom": [10.5, 10.5, 29.0], "elements": "O Si O O O O Si O O O Si O O O Si O O Si O Si O Si O O O Si O Si Si O Si Si O O O O Si O O O O O Si O O O O O Si Si Si Si O O O O O O O O Si O O Si Si Si O O Si O Si O Hf O O O Hf Hf Hf O O O Hf Hf O O O Hf Hf O O Hf O O O O Hf O O Hf Hf Hf O O O O O O Hf O Hf O O O O O Hf O Hf Hf O Hf O Hf O O O O O O Hf O Hf O O O O O Hf Hf O O O O O O O Mg O Mg Sc O O Sc O Sc Sc O Mg Mg O O", "tags": "101011110110010110111010100010111101110000100001001010100100000101101100222222211122122112121111122112221122211121212121212121212211221212111211111111111111111111", "positions_angstrom": [[6.301, 2.617, 14.419], [9.276, 6.598, 9.146], [0.964, 9.629, 10.564], [2.996, 5.014, 5.428], [7.533, 2.032, 11.801], [9.013, 8.37, 11.486], [10.43, 5.261, 13.48], [10.329, 10.136, 12.892], [1.563, 6.036, 7.159], [8.631, 6.061, 10.514], [10.033, 9.647, 11.395], [9.256, 2.443, 7.713], [2.486, 1.594, 9.153], [6.422, 6.982, 18.423], [8.118, 1.306, 7.602], [9.018, 0.287, 10.736], [4.109, 5.806, 12.38], [5.619, 5.34, 8.7], [5.033, 1.75, 12.398], [2.637, 9.496, 10.615], [8.657, 1.196, 14.328], [3.418, 9.474, 7.682], [3.024, 8.166, 11.358], [8.483, 7.932, 8.627], [3.315, 0.226, 11.587], [4.455, 5.193, 6.131], [5.246, 6.572, 5.769], [1.819, 4.564, 6.496], [4.935, 0.171, 12.013], [4.248, 5.209, 7.789], [4.051, 6.399, 15.825], [1.662, 2.802, 10.066], [0.044, 5.601, 15.085], [3.156, 3.54, 13.248], [0.328, 7.123, 9.092], [6.729, 6.77, 12.136], [9.81, 6.816, 16.01], [2.591, 4.051, 10.731], [0.644, 3.569, 9.0], [4.739, 2.2, 7.846], [10.146, 8.079, 6.718], [4.772, 8.794, 7.107], [8.382, 6.922, 11.858], [6.522, 4.073, 8.18], [7.016, 1.912, 6.568], [3.622, 9.763, 9.285], [6.17, 6.789, 8.227], [6.195, 10.426, 10.99], [5.922, 2.996, 7.089], [5.887, 7.631, 6.854], [7.494, 0.862, 10.587], [8.675, 8.676, 7.202], [4.933, 9.655, 13.27], [8.685, 10.321, 7.25], [1.066, 2.092, 11.419], [0.257, 4.085, 6.393], [2.465, 3.141, 7.017], [9.27, 6.313, 13.031], [2.119, 8.528, 7.536], [7.323, 1.287, 9.017], [10.026, 3.853, 7.846], [3.101, 0.407, 6.95], [5.366, 3.873, 5.829], [5.668, 5.552, 11.816], [0.922, 7.451, 7.598], [6.346, 2.639, 12.818], [6.22, 4.191, 12.426], [9.201, 5.213, 8.247], [2.748, 4.722, 12.231], [5.428, 5.339, 10.259], [3.167, 1.871, 7.697], [7.318, 8.254, 6.364], [9.897, 2.356, 22.042], [8.542, 9.36, 23.502], [3.291, 5.856, 23.512], [8.542, 5.856, 23.504], [9.91, 5.855, 22.035], [7.24, 4.104, 23.141], [9.91, 9.357, 22.034], [9.821, 6.198, 19.88], [9.055, 0.483, 16.686], [7.195, 9.765, 18.786], [1.995, 7.606, 23.142], [7.247, 7.607, 23.134], [1.239, 10.021, 15.956], [8.483, 0.62, 21.552], [6.092, 2.358, 23.57], [10.042, 10.148, 14.996], [7.38, 3.002, 19.917], [3.234, 4.099, 21.561], [0.869, 1.504, 14.277], [1.987, 0.608, 23.149], [7.332, 4.716, 19.154], [4.519, 9.628, 19.854], [4.92, 4.024, 17.604], [4.397, 5.878, 19.911], [6.672, 5.133, 17.197], [0.839, 2.356, 23.572], [5.762, 4.104, 21.757], [5.133, 9.594, 15.452], [3.779, 4.048, 19.249], [4.657, 5.857, 22.04], [0.514, 4.104, 21.759], [6.102, 5.862, 23.562], [9.295, 8.638, 17.92], [10.158, 9.449, 19.998], [3.246, 7.608, 21.558], [5.761, 0.61, 21.758], [4.645, 2.358, 22.049], [7.402, 1.678, 18.427], [5.538, 0.439, 18.48], [7.793, 3.658, 16.517], [6.103, 9.355, 23.564], [6.872, 8.95, 15.391], [5.772, 7.608, 21.746], [5.874, 0.803, 16.445], [7.24, 0.609, 23.141], [9.512, 2.423, 19.832], [4.657, 9.358, 22.042], [4.14, 7.743, 18.936], [3.283, 2.359, 23.53], [0.284, 7.725, 18.997], [8.484, 4.097, 21.553], [2.01, 1.23, 16.449], [0.85, 5.86, 23.566], [2.201, 8.504, 19.074], [3.291, 9.359, 23.514], [5.288, 2.38, 19.876], [0.513, 0.611, 21.758], [3.232, 0.62, 21.563], [7.586, 1.82, 15.96], [2.456, 2.372, 19.71], [1.989, 4.104, 23.148], [8.534, 2.358, 23.521], [1.97, 4.665, 18.648], [0.524, 7.607, 21.749], [5.572, 5.846, 15.664], [8.497, 7.609, 21.548], [9.074, 0.119, 18.7], [0.801, 2.948, 18.868], [0.77, 0.895, 18.406], [0.849, 9.354, 23.565], [3.44, 1.578, 15.048], [5.035, 9.03, 17.399], [3.979, 7.791, 14.924], [9.897, 3.8, 13.18], [0.451, 6.726, 17.192], [3.899, 7.829, 12.977], [8.321, 6.457, 16.582], [4.256, 3.49, 15.075], [7.346, 8.321, 17.257], [3.462, 0.739, 17.863], [3.102, 5.145, 15.414], [2.439, 0.203, 19.537], [3.571, 6.755, 17.327], [9.9, 1.907, 12.881], [2.499, 1.661, 13.19], [9.737, 8.193, 15.165], [7.832, 6.589, 19.804], [1.578, 5.088, 16.685], [1.133, 3.028, 16.872], [1.403, 5.509, 12.733]]}, "structure_after_r2SCAN": {"cell_angstrom": [10.5, 10.5, 29.0], "elements": "O Si O O O O Si O O O Si O O O Si O O Si O Si O Si O O O Si O Si Si O Si Si O O O O Si O O O O O Si O O O O O Si Si Si Si O O O O O O O O Si O O Si Si Si O O Si O Si O Hf O O O Hf Hf Hf O O O Hf Hf O O O Hf Hf O O Hf O O O O Hf O O Hf Hf Hf O O O O O O Hf O Hf O O O O O Hf O Hf Hf O Hf O Hf O O O O O O Hf O Hf O O O O O Hf Hf O O O O O O O Mg O Mg Sc O O Sc O Sc Sc O Mg Mg O O", "tags": "101011110110010110111010100010111101110000100001001010100100000101101100222222211122122112121111122112221122211121212121212121212211221212111211111111111111111111", "positions_angstrom": [[6.609, 2.573, 14.373], [9.276, 6.598, 9.146], [1.014, 9.652, 10.409], [2.996, 5.014, 5.428], [7.607, 2.061, 11.719], [9.096, 8.368, 11.466], [10.57, 5.243, 13.307], [10.575, 10.104, 12.75], [1.563, 6.036, 7.159], [8.665, 6.06, 10.52], [10.122, 9.632, 11.299], [9.256, 2.443, 7.713], [2.486, 1.594, 9.153], [6.96, 6.913, 18.24], [8.118, 1.306, 7.602], [9.087, 0.272, 10.684], [4.173, 5.871, 12.277], [5.619, 5.34, 8.7], [5.15, 1.738, 12.408], [2.664, 9.528, 10.611], [8.955, 1.083, 14.192], [3.418, 9.474, 7.682], [2.998, 8.212, 11.398], [8.483, 7.932, 8.627], [3.424, 0.248, 11.549], [4.455, 5.193, 6.131], [5.246, 6.572, 5.769], [1.819, 4.564, 6.496], [5.039, 0.167, 11.97], [4.248, 5.209, 7.789], [4.526, 6.287, 15.668], [1.726, 2.844, 10.023], [0.388, 5.507, 14.896], [3.207, 3.611, 13.06], [0.328, 7.123, 9.092], [6.804, 6.78, 12.138], [10.282, 6.753, 15.832], [2.689, 4.116, 10.548], [0.644, 3.569, 9.0], [4.739, 2.2, 7.846], [10.146, 8.079, 6.718], [4.772, 8.794, 7.107], [8.449, 6.931, 11.865], [6.522, 4.073, 8.18], [7.016, 1.912, 6.568], [3.622, 9.763, 9.285], [6.17, 6.789, 8.227], [6.292, 10.41, 10.962], [5.922, 2.996, 7.089], [5.887, 7.631, 6.854], [7.571, 0.864, 10.568], [8.675, 8.676, 7.202], [5.063, 9.63, 13.197], [8.685, 10.321, 7.25], [1.218, 2.127, 11.384], [0.257, 4.085, 6.393], [2.465, 3.141, 7.017], [9.354, 6.294, 13.011], [2.119, 8.528, 7.536], [7.323, 1.287, 9.017], [10.026, 3.853, 7.846], [3.101, 0.407, 6.95], [5.366, 3.873, 5.829], [5.744, 5.564, 11.815], [0.922, 7.451, 7.598], [6.479, 2.644, 12.785], [6.253, 4.198, 12.447], [9.201, 5.213, 8.247], [2.834, 4.782, 12.057], [5.518, 5.318, 10.259], [3.167, 1.871, 7.697], [7.318, 8.254, 6.364], [10.552, 2.197, 21.758], [9.197, 9.201, 23.218], [3.946, 5.697, 23.228], [9.196, 5.696, 23.22], [10.564, 5.696, 21.751], [7.895, 3.944, 22.857], [10.564, 9.198, 21.749], [10.468, 6.03, 19.608], [9.544, 0.379, 16.521], [7.742, 9.725, 18.568], [2.65, 7.446, 22.858], [7.901, 7.447, 22.849], [1.728, 9.888, 15.67], [9.138, 0.461, 21.268], [6.747, 2.199, 23.286], [10.459, 10.079, 14.826], [7.956, 2.93, 19.661], [3.888, 3.939, 21.277], [1.149, 1.45, 14.204], [2.642, 0.449, 22.865], [7.938, 4.624, 18.87], [5.131, 9.482, 19.629], [5.439, 3.817, 17.293], [5.044, 5.675, 19.658], [7.22, 5.068, 16.938], [1.494, 2.197, 23.287], [6.417, 3.944, 21.473], [5.586, 9.482, 15.3], [4.308, 3.909, 18.983], [5.312, 5.697, 21.755], [1.168, 3.944, 21.475], [6.756, 5.702, 23.278], [9.807, 8.491, 17.779], [10.834, 9.341, 19.736], [3.901, 7.449, 21.274], [6.416, 0.451, 21.473], [5.3, 2.198, 21.764], [7.936, 1.642, 18.151], [6.052, 0.361, 18.291], [8.328, 3.628, 16.235], [6.758, 9.196, 23.279], [7.334, 8.873, 15.153], [6.427, 7.449, 21.461], [6.319, 0.706, 16.268], [7.895, 0.45, 22.856], [10.057, 2.273, 19.571], [5.312, 9.199, 21.757], [4.801, 7.586, 18.754], [3.938, 2.2, 23.246], [0.906, 7.601, 18.76], [9.139, 3.938, 21.269], [2.429, 1.087, 16.296], [1.505, 5.7, 23.282], [2.797, 8.392, 18.851], [3.946, 9.2, 23.229], [5.848, 2.243, 19.608], [1.168, 0.451, 21.474], [3.887, 0.461, 21.278], [8.024, 1.751, 15.836], [3.019, 2.259, 19.442], [2.643, 3.944, 22.864], [9.188, 2.199, 23.237], [2.517, 4.563, 18.404], [1.179, 7.448, 21.465], [6.05, 5.747, 15.465], [9.152, 7.449, 21.264], [9.641, 0.016, 18.524], [1.35, 2.868, 18.667], [1.303, 0.784, 18.186], [1.504, 9.194, 23.28], [3.801, 1.646, 14.944], [5.609, 8.894, 17.213], [4.4, 7.692, 14.825], [10.025, 3.789, 13.024], [0.978, 6.629, 16.95], [3.976, 7.845, 12.944], [8.803, 6.394, 16.428], [4.813, 3.384, 15.309], [7.848, 8.286, 17.046], [3.957, 0.542, 17.639], [3.572, 5.04, 15.276], [2.949, 0.0, 19.312], [4.156, 6.609, 17.202], [10.189, 1.889, 12.817], [2.797, 1.744, 13.131], [10.186, 8.121, 15.0], [8.502, 6.507, 19.482], [1.98, 4.925, 16.409], [1.569, 2.928, 16.682], [1.47, 5.573, 12.484]]}, "run_times": ["melt and quench of 2 cells with the learned potential PET-MAD, 64 runs (162 atoms): 2,001 to 4,975 s each on 4 vCPUs (AMD EPYC, Intel Xeon).", "r²SCAN relaxation, 128 runs (162 atoms): 108 to 693 s each on 16 vCPUs (AMD EPYC, Intel Xeon).", "HSE06 single point, 4 runs (162 atoms): 415 to 692 s each on 16 vCPUs (AMD EPYC)."]}